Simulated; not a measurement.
{"formula": "Ag3PSe4", "space_group": "I-42m", "property": "dielectric response", "method": {"name": "r²SCAN perturbation theory for the field, and r²SCAN+rVV10 finite displacements for the vibrations, at 0 K", "program": "dft", "known_error": "In our tests against measurements, in r²SCAN, electronic permittivities over 5, in transition metals' compounds, were typically 16% too high (12 crystals)."}, "notes": ["In our tests on crystals that have gaps under 1.5 eV and no Pb or Bi, the electronic permittivity was up to 40% off.", "The indices and the reflectance, at normal incidence, hold well below the gap and above the vibrations, and the polarisability is by Clausius and Mossotti's relation. A single permittivity is a mean over directions, and the single index and the reflectance follow from the mean electronic permittivity. The principal indices are listed lowest first, and the birefringence is their spread.", "Tensors have x along a and y in the plane of a and b, and a Born tensor is that of the atom at its site's listed position, with a row for each direction of the field. An element's sites are numbered in the structure's order.", "The listed frequencies are harmonic, at Γ and transverse, with each degenerate set given once, and a negative one is imaginary. Stability away from Γ wasn't calculated.", "The remaining notes are on the crystal's structure and ground state.", "r²SCAN+rVV10 puts Cu's and Ag's filled d levels too high, so such a compound's gap is typically 0.6 to 1.1 eV too narrow, and can close."], "caution": "Some of these results are doubtful; see the notes after them.", "values": {"static_permittivity": null, "electronic_permittivity": 8.89, "ionic_permittivity": null, "refractive_index": 2.98, "principal_refractive_indices": [2.981, 2.981, 2.985], "birefringence": 0.004, "reflectance_below_the_gap": 0.248, "electronic_polarisability_Å3_per_formula_unit": 34.1, "static_permittivity_tensor": null, "electronic_permittivity_tensor": [[8.89, 0, 0], [0, 8.89, 0], [0, 0, 8.91]], "born_charges_e": [{"site": "Ag1", "mean": 1.23, "tensor": [[1.51, 0, 0], [0, 1.51, 0], [0, 0, 0.69]]}, {"site": "Ag2", "mean": 1.19, "tensor": [[1.19, -0.2, 0], [0.2, 1.19, 0], [0, 0, 1.18]]}, {"site": "P", "mean": 2.72, "tensor": [[2.77, 0, 0], [0, 2.77, 0], [0, 0, 2.62]]}, {"site": "Se", "mean": -1.58, "tensor": [[-1.66, -0.7, 0.6], [-0.7, -1.66, 0.6], [0.61, 0.61, -1.42]]}], "infrared_active_frequencies_cm-1": [-26, 57, 62, 111, 126, 153, 162, 177, 375, 381], "permittivity_that_each_adds": null, "other_optical_frequencies_cm-1": [34, 150, 153, 192, 217], "highest_polar_longitudinal_frequency_cm-1": 393}, "structure": {"cell": {"a": 5.931, "c": 11.221}, "sites": [["Ag", "2a", 0, 0, 0], ["Ag", "4d", 0, 0.5, 0.25], ["P", "2b", 0, 0, 0.5], ["Se", "8i", 0.2183, 0.2183, 0.386]], "relaxed_in": "r²SCAN+rVV10", "starting_structure": "a calculated one from the Open Quantum Materials Database"}, "ground_state": {"method": "r²SCAN+rVV10", "program": "dft", "energy_above_hull_meV_per_atom": 41, "magnetic_order": "none"}, "notes_on_the_results": {"notes": ["The least direct gap is only 0.74 eV in r²SCAN+rVV10, whose gaps are usually too narrow, so the electronic permittivity and the figures that grow with it may be too large. In our tests r²SCAN's ε∞ was 7% above measurement in GaAs, but 29% in Cu₂O, whose band edge has d states.", "The static permittivity is too unsure to count as a result. A vibration at Γ is imaginary, at 26i cm⁻¹, so in r²SCAN+rVV10 the crystal would distort, unless zero-point motion or heat holds it. The ions' response holds only at a minimum. Moving the atoms along the vibration at 26i cm⁻¹ would lower the space group to Cm or C2, or further, depending on how its components are combined. From the electrons and the real vibrations alone, the static permittivity would be 11.8 in the plane of a and b and 10.4 along c, with a mean of 11.4.", "The lowest optical vibration's kinetic energy is 68% Ag and 32% Se, and the highest one's 84% P and 16% Se.", "By site, the lowest vibration's kinetic energy is 35% Ag1, 33% Ag2 and 32% Se.", "The remaining notes are on the crystal's structure and ground state.", "Another structure of this formula, one from the Materials Project in space group Pmn2_1, lies 26 meV per atom below the crystal."]}, "run_times": {"this_property": ["r²SCAN+rVV10 finite-difference Γ-point phonons with their ground state, 2 runs (8 atoms): 80 s (200 k-points) and 4.3 min (800 k-points) on 16 vCPUs (AMD EPYC).", "r²SCAN DFPT permittivity and Born charges with their ground state (8 atoms, 200 k-points, 600-point k-mesh for the density and further k-points of its own for the field's response): 61 s on 16 vCPUs (AMD EPYC).", "Together these used 1.8 vCPU-hours."]}}